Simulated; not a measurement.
{"formula": "Nb2O5", "space_group": "C2/c", "property": "electric field gradients and quadrupole couplings", "method": {"name": "r²SCAN", "program": "dft", "known_error": "In our tests on 74 crystals, 83 quadrupole couplings of various elements lay typically 10% from the measured ones, and within 25% four times in five, though small ones can be far off."}, "notes": ["The gradients are for atoms at rest. Vzz is the tensor's principal value of largest size. A coupling is the size of eQVzz/h, for the isotope's tabulated quadrupole moment Q (Stone, IAEA, INDC(NDS)-0833, 2021). A site's number counts its element's sites in the structure's order.", "The remaining notes are on the crystal's structure and ground state.", "In a wide-gap oxide of Ti, V, Nb, Ta, Mo or W, the gap in r²SCAN is typically 0 to 15% below the measured edge of absorption, by our tests."], "caution": "Some of these results are doubtful; see the notes after them.", "structure": {"cell": {"a": 12.795, "b": 4.893, "c": 5.578, "beta": 104.56}, "sites": [["Nb", "8f", 0.1403, 0.2423, 0.251], ["O", "4e", 0, 0.1057, 0.25], ["O", "8f", 0.1099, 0.4453, 0.9733], ["O", "8f", 0.2055, 0.07, 0.628]], "relaxed_in": "r²SCAN", "starting_structure": "a measured one from the Crystallography Open Database"}, "values": {"sites": {"Nb": {"Vzz_1e21_V_per_m2": 6.03, "asymmetry": 0.45, "Vzz_axis": "at 69° to its shortest bond (to O)", "isotope": "93Nb", "quadrupole_coupling_size_MHz": 46.6, "highest_NQR_line_MHz": 7.65}, "O1": {"Vzz_1e21_V_per_m2": -2.18, "asymmetry": 0.98, "isotope": "17O", "quadrupole_coupling_size_MHz": 1.35, "highest_NQR_line_MHz": 0.358}, "O2": {"Vzz_1e21_V_per_m2": 1.21, "asymmetry": 0.84, "isotope": "17O", "quadrupole_coupling_size_MHz": 0.749, "highest_NQR_line_MHz": 0.204}, "O3": {"Vzz_1e21_V_per_m2": -3.6, "asymmetry": 0.33, "isotope": "17O", "quadrupole_coupling_size_MHz": 2.23, "highest_NQR_line_MHz": 0.655}}}, "ground_state": {"method": "r²SCAN", "program": "dft", "energy_above_hull_meV_per_atom": 0, "magnetic_order": "none"}, "notes_on_the_results": {"notes": ["By Löwdin's projections, Nb's d orbitals hold 2.99 electrons, and dxy + dx²−y² − (dxz + dyz)/2 − dz² is +0.09, with z along the axis of Vzz. These counts move charge from anions to cations, so they compare only between sites with like neighbours, and to about 0.03 electron. A positive imbalance makes Vzz more positive, but uneven p orbitals, which aren't counted, often outweigh it.", "Where the asymmetry is near 1, Vzz's sign and axis say little."]}, "run_times": {"this_property": ["r²SCAN single point with electric field gradients (14 atoms, 240 k-points): 8 s on 4 vCPUs (AMD EPYC).", "r²SCAN single point (14 atoms, 240 k-points): 34 s on 4 vCPUs (Intel Xeon).", "Together these used 2.8 vCPU-minutes."]}}